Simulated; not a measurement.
{"formula": "Cs2KMnF6", "space_group": "Fm-3m", "property": "relaxed structure and ground state", "method": {"name": "RPBE", "program": "dft", "in_general": "The crystal is relaxed with density functional theory in a plane-wave PAW code, using RPBE, a GGA functional, with spin. DFT starts from a learned potential's guess (PET-MAD or PET-OMat) where that lies near the starting structure, and from the starting structure too where the guess goes far. A few collinear magnetic orders are tried wherever a moment survives, and the relaxation keeps the starting symmetry unless such an order lowers it. All this is at 0 K, for perfectly ordered crystals, without zero-point energy, spin–orbit coupling, a Hubbard U or long-range dispersion forces."}, "caution": "Some of these results are doubtful; see the notes after them.", "values": {"volume_Å3_per_atom": 21.26, "density_g_per_cm3": 3.7, "formation_energy_eV_per_atom": -2.639, "band_gap_eV": 0.47, "least_direct_gap_eV": 0.51, "magnetic_order": "ferromagnetic", "net_spin_moment_μB_per_formula_unit": 4.0, "largest_atomic_spin_moment_μB": 3.22}, "structure": {"cell": {"a": 9.474}, "sites": [["Cs", "8c", 0.25, 0.25, 0.25], ["K", "4a", 0, 0, 0], ["Mn", "4b", 0.5, 0.5, 0.5], ["F", "24e", 0.289, 0, 0]], "relaxed_in": "RPBE", "starting_structure": "a calculated one from the Materials Project", "before_relaxation": {"space_group": "Fm-3m", "cell": {"a": 9.218}, "sites": [["Cs", "8c", 0.25, 0.25, 0.25], ["K", "4a", 0, 0, 0], ["Mn", "4b", 0.5, 0.5, 0.5], ["F", "24e", 0.2842, 0, 0]]}}, "notes_on_the_results": {"notes": ["Relaxed Cs₂KMnF₆: space group Fm-3m, 10 atoms in the primitive cell, 21.26 Å³ per atom, 3.70 g/cm³", "Neighbours: Cs has 12 F at 3.37 Å [distorted CsF₁₂ cuboctahedron]. K has 6 F at 2.74 Å [KF₆ octahedron]. Mn has 6 F at 2.00 Å [MnF₆ octahedron]. F has 1 Mn at 2.00 Å, 1 K at 2.74 Å and 4 Cs at 3.37 Å.", "Formation energy: −2.639 eV per atom, from bcc Cs (space group Im-3m), bcc K (space group Im-3m), α-Mn (space group I-43m, taken as ferrimagnetic, unlike the real metal) and F₂ molecules.", "Magnetism: undecided, since the lowest states are too close to rank with confidence. One has opposed spins and no net moment, and the results here are for another, which is ferromagnetic, with a net moment of 4.00 μB per formula unit (μ₀M = 0.219 T). The moments within atomic spheres, whose radii are about 0.4 of each atom's shortest bond and so grow with it, are Mn 3.22; F 0.04 and 0.01 μB.", "This is the lowest state found from ten collinear starts. On one structure close to the final one, rougher runs with fewer k-points give the states these energies in meV per Mn, by the share of Mn–Mn pairs that are opposed: half at 6.66 Å, 0.0; parallel, 0; all at 6.66 Å, +0.2. With each relaxed and with the full k-points, the best other state lies within 0.1 meV per Mn of it. In the rougher runs, an opposed order at +0.2 meV per Mn has a gap in RPBE that is 0.05 eV wider than parallel spins'.", "The starting symmetry leaves electrons in a partly filled degenerate level, so strains that split it were tried too, and led to this state.", "Parallel spins gain 138 meV per Mn on leaving the crystal's symmetry, under which the electrons share a degenerate level's orbitals equally. That comes from filling some of those orbitals rather than others, together with the distortion, and mostly from the filling if the atoms hardly move.", "That distortion strains the crystal by up to 2.3% and shifts atoms by up to 0.08 Å, which is averaged out in the structure above. Before that averaging, Mn has 6 F (2 at 1.87 and 4 at 2.07 Å).", "Band gap (RPBE): 0.47 eV, indirect, from L to X. Both edges belong to the majority spin. The least direct gap within one spin is 0.51 eV, at X."]}, "run_times": {"this_calculation": ["The learned potential PET-OMat, first guess at the structure, which DFT may not use (10 atoms): 10 s on 4 vCPUs (Intel Xeon).", "RPBE single point, 17 runs (spin-polarised): from 3 s (10 atoms, 128 k-points, light settings) to 11 s (10 atoms, 432 k-points) on 4 vCPUs, summing to 1.7 min.", "RPBE single point (20 atoms, 108 k-points, spin-polarised): 7 s on 16 vCPUs (AMD EPYC).", "RPBE relaxation (10 atoms, 6×6×6 k-mesh, spin-polarised, 6 steps): 14 s on 4 vCPUs (AMD EPYC).", "RPBE relaxation (10 atoms, 192 k-points, spin-polarised, 8 steps): 7 s on 16 vCPUs (AMD EPYC).", "RPBE single point with band energies, 2 runs (10 atoms, 192 k-points, spin-polarised): 7 s (bands at 8 k-points) and 12 s (bands at 60 k-points) on 4 vCPUs (AMD EPYC).", "Together these used 14 vCPU-minutes."]}}